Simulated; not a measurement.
{"formula": "KNiInF6", "space_group": "P-31c", "property": "magnetic ordering temperature, exchange couplings and magnons", "method": {"name": "r²SCAN+U (U = 2.4 eV on Ni) fit to collinear orders' energies, with a classical Monte Carlo", "program": "The DFT code and UppASD 6.0.2", "known_error": "On oxides and fluorides with a U it was mostly too low, and came within a quarter of the measured ordering temperature for 7 of 9 in our first test but only 1 of 11 in a second, where it gave 0.1 to 2 times the measured one, and it was far too high for a ferromagnetic iodide."}, "notes": ["These values belong to the calculated collinear order, which may well not be the real one, and another order would have others.", "The couplings are from the energies of collinear orders, with the relaxed crystal held. 10 runs were made, in cells of up to 36 atoms. The k-meshes have 15 to 48 points.", "The model leaves out anisotropy, which can hold a collinear order against a small gain.", "The Curie–Weiss temperature is much rougher than an ordering temperature, and can have the wrong sign where couplings compete.", "A coupling's neighbours are the number of such pairs that an atom of its first site has, on average.", "With the same couplings, quantum spins S would have mean-field and Curie–Weiss temperatures (S + 1)/S times as large as these classical ones.", "With a U the couplings and magnons may still be too strong. Classical spins order too low, which can hide that in the temperature.", "The remaining notes are on the crystal's structure and ground state.", "In our tests on five chlorides and bromides, the gap in r²SCAN with a U was up to 1.5 eV too narrow. We have tested no fluoride, whose gap may be several eV too narrow.", "r²SCAN+U can choose the wrong magnetic order, or give one to a crystal that really has none."], "caution": "Some of these results are doubtful; see the notes after them.", "values": {"curie_temperature_K": null, "mean_field_temperature_K": null, "curie_weiss_temperature_K": -0.38, "model_keeps_the_order": false, "magnon_bandwidth_meV": null, "mean_spins_with_what_they_induce_μB": {"Ni": 2.0}, "chief_couplings": [{"pair": "Ni–Ni", "distance_Å": 5.46, "neighbours": 6, "J_meV": -0.02}, {"pair": "Ni–Ni", "distance_Å": 6.48, "neighbours": 6, "J_meV": 0.0}, {"pair": "Ni–Ni", "distance_Å": 8.48, "neighbours": 6, "J_meV": 0.0}]}, "structure": {"cell": {"a": 5.459, "c": 11.331}, "sites": [["K", "2b", 0, 0, 0], ["In", "2c", "1/3", "2/3", 0.25], ["Ni", "2d", "2/3", "1/3", 0.25], ["F", "12i", 0.0097, 0.3766, 0.6519]], "relaxed_in": "r²SCAN+U (U = 2.4 eV on Ni)", "starting_structure": "a guess, made by putting other elements into a known structure and scaling its cell"}, "ground_state": {"method": "r²SCAN+U", "program": "dft", "energy_above_hull_meV_per_atom": 28, "magnetic_order": "ferromagnetic", "kind_of_order_is_decided_in_this_method": false}, "notes_on_the_results": {"notes": ["They are fitted to E = −Σ J e·e over pairs of unit vectors, so a positive J favours parallel spins. There are 3 couplings, out to 8.5 Å, which take in those of longer bonds. The fit misses the energies by 0.00 meV per spin, where those energies span 0.07 meV per spin. One of the orders lies 0.07 meV per spin below the calculated order.", "All of one atom's couplings add up to: Ni −0.10 meV.", "Cooled in UppASD, the model ends in a spiral or canted state, 0.07 meV per spin below this order. In that state the Ni–Ni pairs at 5.46 Å that are parallel in this order have a mean cosine of −0.50, and the Ni–Ni pairs at 6.48 Å that are parallel in this order have a mean cosine of 0.00.", "In a classical Monte Carlo (UppASD) the cooled state orders at 0.03 K, against 0.19 K in mean field. Since that state isn't the collinear order that was calculated, neither of its temperatures is given as a value. In two directions or three the order has next to no stiffness against a slow twist, since its couplings are weak there, or cancel. The Monte Carlo's figure then rests on what little holds the order together, and on the shape of the sample that was simulated, so it isn't given as a value. Whether and where the real crystal orders would also depend on quantum fluctuations and on the anisotropy, which is left out.", "The remaining notes are on the crystal's structure and ground state.", "The magnetic order is undecided, since the lowest states are too close to rank with confidence."]}, "run_times": {"this_property": ["r²SCAN+U single point, 2 runs (18 atoms, 48 k-points, spin-polarised): 24 to 35 s each on 4 vCPUs (Intel Xeon).", "r²SCAN+U single point, 8 runs (36 atoms, spin-polarised): from 12 s (25 k-points) to 60 s (15 k-points) on 16 vCPUs (Intel Xeon), summing to 3.4 min.", "UppASD, classical Heisenberg Monte Carlo temperature scan with the model's ground state (2 spins and 18 couplings per cell, supercells of some thousands of spins): 49 s on 16 vCPUs (Intel Xeon).", "Together these used 72 vCPU-minutes."]}}